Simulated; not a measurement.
{"formula": "FeRh3", "space_group": "I4/mmm", "property": "magnetic moments under pressure", "method": {"name": "r²SCAN, from cells of slightly less and more volume with the shape and atoms relaxed, at 0 K", "program": "dft", "known_error": "In our tests of r²SCAN on three strongly magnetic metals, the net moment's fall with pressure was within 12% of the measured one in two of them, but three times too small in YFe₂, and in 29 crystals whose d ln m/d ln V was 1 or more, another meta-GGA found no magnetic order in half, and typically differed by a factor of two in the rest."}, "notes": ["The remaining notes are on the crystal's structure and ground state.", "r²SCAN puts the magnetic metals Cr, Fe and Co too low in energy beside many of their compounds, so one that has been made can seem unstable, most of all where that element is among its competing phases.", "r²SCAN can give a metal moments that are too large, or that the real one lacks, and can choose the wrong order."], "caution": "The crystal's structure or ground state is in some doubt; see the notes after the results.", "values": {"log_moment_slope_with_log_volume": 0.77, "hydrostatic_bulk_modulus_GPa": 243}, "structure": {"cell": {"a": 3.784, "c": 7.518}, "sites": [["Fe", "2a", 0, 0, 0], ["Rh", "2b", 0, 0, 0.5], ["Rh", "4d", 0, 0.5, 0.25]], "relaxed_in": "r²SCAN", "starting_structure": "a calculated one from the Open Quantum Materials Database"}, "ground_state": {"method": "r²SCAN", "program": "dft", "energy_above_hull_meV_per_atom": 27, "magnetic_order": "antiferromagnetic"}, "notes_on_the_results": {"notes": ["With 2% less and more volume (steps of 0.02 in ln V), and the shape and atoms relaxed, in the same magnetic order, the pressure changes by +5.10 and −4.62 GPa, which is a bulk modulus of 243 GPa. Each 1% of volume changes a by 0.34% and c by 0.33%.", "The integral of the spin density's size, which is 1.05 μB per atom, changes by −1.53% when squeezed and by +1.55% when stretched, so d ln m/d ln V is 0.77.", "The remaining notes are on the crystal's structure and ground state.", "Another structure of this formula, one from the Materials Project in space group P6_3/mmc, lies 6 meV per atom below the crystal.", "A non-collinear magnetic order, of which none was calculated, is likely to be lower."]}, "run_times": {"this_property": ["r²SCAN relaxation in a fixed cell, 7 runs (16 atoms, 432 k-points, spin-polarised): from 31 s (1 step) to 2.9 min (4 steps) on 16 vCPUs, summing to 11 min."]}}